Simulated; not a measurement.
{"formula": "ZnNi2IrO6", "space_group": "R3", "property": "magnetic ordering temperature, exchange couplings and magnons", "method": {"name": "r²SCAN linear response, with a classical Monte Carlo", "program": "The DFT code and UppASD 6.0.2"}, "notes": ["The spins are turned slightly, with all the electrons free to relax, and the energy is mapped on E = −Σ J e·e over pairs of unit vectors, so a positive J favours parallel spins.", "In a ferrimagnet the Curie–Weiss temperature describes only the susceptibility far above the transition, and says little about the transition itself.", "The response leaves out the U with which the crystal was relaxed.", "The Curie–Weiss temperature is much rougher than an ordering temperature, and can have the wrong sign where couplings compete.", "A coupling's neighbours are the number of such pairs that an atom of its first site has, on average.", "An element's sites are numbered as they come in the structure.", "The values leave out spin–orbit coupling.", "The remaining notes are on the crystal's structure and ground state.", "The magnetic orders were compared without spin–orbit coupling, which is strong on Ir, and can change which is lowest.", "r²SCAN+U can choose the wrong magnetic order, or give one to a crystal that really has none."], "caution": "Some of these results are doubtful; see the notes after them.", "values": {"curie_temperature_K": 284, "mean_field_temperature_K": 432, "curie_weiss_temperature_K": -565, "model_keeps_the_order": true, "magnon_bandwidth_meV": 144, "spin_wave_stiffness_meV_Å2": 1000, "exchange_stiffness_pJ_per_m": 3.9, "mean_spins_with_what_they_induce_μB": {"Ni1": 1.63, "Ni2": 1.49, "Ir": 2.12}, "chief_couplings": [{"pair": "Ni2–Ir", "distance_Å": 2.74, "neighbours": 1, "spins": "opposed", "J_meV": -17.6}, {"pair": "Ni2–Ir", "distance_Å": 3.45, "neighbours": 3, "spins": "opposed", "J_meV": -27.3}, {"pair": "Ni1–Ir", "distance_Å": 2.96, "neighbours": 3, "spins": "opposed", "J_meV": -22.9}, {"pair": "Ni1–Ni2", "distance_Å": 3.66, "neighbours": 3, "spins": "parallel", "J_meV": 0.6}, {"pair": "Ni1–Ni2", "distance_Å": 3.78, "neighbours": 3, "spins": "parallel", "J_meV": -1.0}, {"pair": "Ni1–Ni1", "distance_Å": 5.09, "neighbours": 6, "spins": "parallel", "J_meV": -1.4}, {"pair": "Ir–Ir", "distance_Å": 5.09, "neighbours": 6, "spins": "parallel", "J_meV": -5.9}]}, "structure": {"cell": {"a": 5.088, "c": 13.686}, "sites": [["Zn", "3a", 0, 0, 0], ["Ni", "3a", 0, 0, 0.211], ["Ni", "3a", 0, 0, 0.7186], ["Ir", "3a", 0, 0, 0.5181], ["O", "9b", 0.0068, 0.3568, 0.7834], ["O", "9b", 0.0413, 0.6736, 0.2787]], "relaxed_in": "r²SCAN+U (U = 2.4 eV on Ni)", "starting_structure": "a calculated one from the Alexandria database"}, "ground_state": {"method": "r²SCAN+U", "program": "dft", "energy_above_hull_meV_per_atom": 50, "magnetic_order": "ferrimagnetic"}, "notes_on_the_results": {"notes": ["In this calculation it is an insulator, with a gap of 0.13 eV. That is judged on a k-mesh, between whose points so narrow a gap may close. The moment on O1 (0.17 μB) counts as induced, and not as a spin. Induced moments are by Hirshfeld's partitioning.", "All of one atom's couplings add up to: Ni1 +65.7, Ni2 +101, Ir +150 meV. In such a sum each counts as positive where it favours this order. The model fades them out between 7 and 14 Å, and each sum is of the faded ones, though the chief couplings are given whole. In the model, parallel spins lie 121 meV per spin above this order, with the structure held.", "In the model this order is stable against every small turn, so no spiral, canting or other order lies lower.", "The magnons are from linear spin-wave theory without anisotropy. The highest magnons lie above this calculation's gap of about 0.13 eV, though the theory assumes that they lie far below the electrons' own excitations. So their bandwidth may be far too high.", "The response is on a k-mesh of 343 points, with a smearing of 0.05 eV. The DFT code warned that this smearing is too wide for a gap on that mesh, so the couplings may be far from those at 0 K. The DFT code warned that this mesh is coarse for partly filled bands, so the couplings may be far off.", "Moments on 4d and 5d elements, here Ir, often shrink when they're turned far, which this model leaves out.", "With the same couplings, quantum spins that all had one S would have mean-field and Curie–Weiss temperatures (S + 1)/S times as large as these classical ones. But the model's moments differ in size, and if the real spins do too, no such factor holds.", "For Cr, Mn, Fe and Ni, r²SCAN's couplings are usually too strong (judging by Alaei et al., arXiv:2504.15764). Classical spins order too low, which partly hides that in the temperature.", "The remaining notes are on the crystal's structure and ground state.", "The crystal has moments on Ir, which has no U, and in our tests on such compounds so narrow a gap in r²SCAN+U was typically a seventh of HSE06's."]}, "run_times": {"this_property": ["r²SCAN single point (10 atoms, 162 k-points, spin-polarised, light settings): 30 s on 4 vCPUs (AMD EPYC).", "r²SCAN single point with exchange couplings (10 atoms, 7×7×7 k-mesh, spin-polarised): 7.8 min on 16 vCPUs (Intel Xeon).", "UppASD, classical Heisenberg Monte Carlo temperature scan with the model's ground state and spin waves (3 spins and 525 couplings per cell, supercells of some thousands of spins): 3.1 min on 2 vCPUs (AMD EPYC).", "Together these used 2.2 vCPU-hours."]}}